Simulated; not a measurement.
{"formula": "La6YAg5", "space_group": "Cmmm", "property": "electric field gradients and quadrupole couplings", "method": {"name": "r²SCAN", "program": "dft", "known_error": "In our tests on 74 crystals, 83 quadrupole couplings of various elements lay typically 10% from the measured ones, and within 25% four times in five, though small ones can be far off."}, "notes": ["The gradients are for atoms at rest. Vzz is the tensor's principal value of largest size. A coupling is the size of eQVzz/h, for the isotope's tabulated quadrupole moment Q (Stone, IAEA, INDC(NDS)-0833, 2021). A site's number counts its element's sites in the structure's order."], "caution": "Some of these results are doubtful; see the notes after them.", "values": {"sites": {"La1": {"Vzz_1e21_V_per_m2": -9.74, "asymmetry": 0.17, "Vzz_axis": "along b", "isotope": "139La", "quadrupole_coupling_size_MHz": 48.5, "highest_NQR_line_MHz": 10.4}, "La2": {"Vzz_1e21_V_per_m2": 3.34, "asymmetry": 0.88, "Vzz_axis": "at 23° to its shortest bond (to Ag)", "isotope": "139La", "quadrupole_coupling_size_MHz": 16.6, "highest_NQR_line_MHz": 3.27}, "Y": {"Vzz_1e21_V_per_m2": -5.14, "asymmetry": 0.94}, "Ag1": {"Vzz_1e21_V_per_m2": 7.69, "asymmetry": 0.84}, "Ag2": {"Vzz_1e21_V_per_m2": 8.2, "asymmetry": 0.1}, "Ag3": {"Vzz_1e21_V_per_m2": 1.41, "asymmetry": 0.59}}}, "structure": {"cell": {"a": 5.344, "b": 16.645, "c": 7.748}, "sites": [["La", "4k", 0, 0, 0.2786], ["La", "8n", 0, 0.322, 0.2452], ["Y", "2b", 0.5, 0, 0], ["Ag", "2c", 0.5, 0, 0.5], ["Ag", "4i", 0, 0.14, 0], ["Ag", "4j", 0, 0.1678, 0.5]], "relaxed_in": "r²SCAN", "starting_structure": "a calculated one from the Alexandria database"}, "ground_state": {"method": "r²SCAN", "program": "dft", "energy_above_hull_meV_per_atom": 70, "magnetic_order": "none"}, "notes_on_the_results": {"notes": ["At Y, Ag1, Ag2 and Ag3, a coarser mesh of k-points may change the gradient by up to a quarter, or by 0.04 × 10²¹ V/m² where it is small.", "Where the asymmetry is near 1, Vzz's sign and axis say little."]}, "run_times": {"this_property": ["r²SCAN single point with electric field gradients, 2 runs (12 atoms): 13 s (270 k-points) and 37 s (560 k-points) on 16 vCPUs."]}}